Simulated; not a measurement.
{"formula": "Eu2Y3S6", "space_group": "C2/m", "property": "relaxed structure and formation energy", "method": {"name": "r²SCAN", "program": "dft", "known_error": "On compounds other than oxides and halides in our tests, it missed measured formation enthalpies by 0.06 eV per atom and volumes by 1.6% on average. Its competing phases and elements may have used any of our builds. Put on one zero, their energies agreed within 0.13 meV per atom in nine of ten, but about one magnetic run in fifty ended in another state."}, "notes": ["A learned potential took the relaxation's first steps, and DFT finished it. No distortion of lower symmetry was looked for, except any that an order of spins or orbitals brings, so the crystal may be unstable against one.", "The hull is built from a list of measured and predicted phases of these elements, in the same method. Most of those were relaxed by a learned potential and then loosely by DFT, which in a few left the potential's cell as it was.", "In our tests the cohesive energies of 22 transition metals missed by 0.4 eV per atom on average, and a compound carries its elements' errors in proportion.", "The states at the Fermi level are averaged over about 0.1 eV.", "A label such as Y1 counts that element's sites, in the structure's order.", "Our list of phases has no other structure of this formula, so none was compared.", "r²SCAN puts Eu's filled 4f levels too high, which narrows the gap of a compound of divalent Eu or closes it, and its volume can be 5% too small.", "r²SCAN can choose the wrong magnetic order in a metal."], "structure": {"cell": {"a": 6.879, "b": 11.901, "c": 7.069, "beta": 108.82}, "sites": [["Eu", "4g", 0, 0.1673, 0], ["Y", "2c", 0, 0, 0.5], ["Y", "4h", 0, 0.336, 0.5], ["S", "4i", 0.2527, 0, 0.2674], ["S", "8j", 0.241, 0.1686, 0.7298]], "relaxed_in": "r²SCAN", "before_relaxation": {"source": "a guess, made by putting other elements into another crystal's structure, and relaxing or resizing it with learned potentials", "space_group": "C2/m", "cell": {"a": 6.892, "b": 11.921, "c": 7.056, "beta": 108.89}, "sites": [["Eu", "4g", 0, 0.1671, 0], ["Y", "2c", 0, 0, 0.5], ["Y", "4h", 0, 0.3361, 0.5], ["S", "4i", 0.2523, 0, 0.2676], ["S", "8j", 0.241, 0.1689, 0.7306]]}}, "values": {"formation_energy_eV_per_atom": -2.424, "energy_above_hull_meV_per_atom": 1, "cohesive_energy_eV_per_atom": 5.56, "band_gap_eV": 0.0, "states_at_fermi_level_per_eV_per_atom": 0.22, "unenhanced_sommerfeld_coefficient_mJ_per_K2_per_mol_of_atoms": 0.52, "density_g_per_cm3": 4.63, "volume_Å3_per_atom": 24.9, "magnetic_order": "antiferromagnetic", "kind_of_order_is_decided_in_this_method": true, "net_moment_μB_per_formula_unit": 0.0, "dimensions_of_bonding": 3, "is_polar": false, "nearest_neighbours_Å": {"Y–S": 2.75, "Eu–S": 2.9}, "neighbours": {"Eu": "6 S (2 at 2.90 and 4 at 2.91 Å) [EuS₆ octahedron, angles 86 to 96°]", "Y1": "6 S (2 at 2.75 and 4 at 2.77 Å) [YS₆ octahedron]", "Y2": "6 S (4 at 2.76 and 2 at 2.77 Å) [YS₆ octahedron]", "S1": "3 Y (1 at 2.75 and 2 at 2.76 Å) and 2 Eu at 2.90 Å", "S2": "3 Y (1 at 2.76 and 2 at 2.77 Å) and 2 Eu at 2.91 Å"}, "shortest_distances_of_other_pairs_Å": {"Y–Y": 3.9, "Eu–Eu": 3.96}, "lowest_mixture_of_other_formulas": [{"formula": "EuY2S4", "space_group": "Pnma", "share_of_atoms": 0.509, "formation_energy_eV_per_atom": -2.45, "structure_is_by_analogy": true}, {"formula": "Eu3YS4", "space_group": "C2/m", "share_of_atoms": 0.291, "formation_energy_eV_per_atom": -2.42, "structure_is_by_analogy": true}, {"formula": "Y5S6", "space_group": "C2/m", "share_of_atoms": 0.2, "formation_energy_eV_per_atom": -2.368, "structure_is_from": "Alexandria"}], "energy_above_that_mixture_meV_per_atom": 1}, "notes_on_the_results": {"notes": ["Through its 6 S, Eu shares edges with 3 Eu and 6 Y, and corners with 6 Y. Through its 6 S, each Y shares edges with 4 Eu and 6 Y, and corners with 4 Eu.", "The formation energy is relative to distorted bcc Eu (antiferromagnetic in r²SCAN), hcp Y (ferromagnetic in r²SCAN, unlike the real metal; the moments lower that metal by about 40 meV per Y atom) and orthorhombic S₈.", "The relaxed crystal is itself among the listed phases, one built by analogy with a form of Sm₂Y₃S₆.", "Its electrons could fill whole bands, but these overlap the next by at least 1.30 eV."]}, "run_times": {"relaxation_and_ground_state": ["The learned potential PET-OMat, first guess at the structure, which DFT may not use (11 atoms): 6 s on 4 vCPUs (Intel Xeon).", "r²SCAN single point (11 atoms, 32 k-points, spin-polarised): 20 s on 4 vCPUs (Intel Xeon).", "r²SCAN single point, 20 runs (spin-polarised): from 11 s (11 atoms, 120 k-points, light settings) to 57 s (22 atoms, 168 k-points) on 16 vCPUs (Intel Xeon), summing to 8.9 min.", "r²SCAN relaxation (11 atoms, 160 k-points, spin-polarised, 5 steps): 15 s on 16 vCPUs (AMD EPYC).", "r²SCAN single point with band energies (22 atoms, 168 k-points, bands at 131 k-points, spin-polarised): 1.8 min on 16 vCPUs (Intel Xeon).", "Together these used 2.9 vCPU-hours."]}}